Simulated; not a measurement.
{"formula": "FeS6F2", "space_group": "P-1", "property": "band gap", "method": {"name": "HSE06, without phonons or spin–orbit coupling", "program": "dft", "known_error": "In our tests on 44 magnetic insulators of 3d metals, HSE06 missed the measured gap, mostly an edge of absorption, by 0.7 eV on average, and was usually too wide."}, "notes": ["Whether the gap is direct is judged in the zone of the magnetic cell, which is twice as large as the crystal's primitive cell and folds its bands.", "The remaining notes are on the crystal's structure and ground state.", "r²SCAN+rVV10 can choose the wrong magnetic order, or give one to a crystal that really has none."], "structure": {"cell": {"a": 3.668, "b": 6.701, "c": 6.993, "alpha": 77.53, "beta": 84.22, "gamma": 84.1}, "sites": [["Fe", "1a", 0, 0, 0], ["S", "2i", 0.0547, 0.757, 0.5738], ["S", "2i", 0.1414, 0.2638, 0.693], ["S", "2i", 0.1706, 0.4828, 0.2332], ["F", "2i", 0.4309, 0.8471, 0.9284]], "relaxed_in": "r²SCAN+rVV10", "starting_structure": "a calculated one from the Alexandria database"}, "values": {"band_gap_eV": 2.43, "gap_type": "direct", "least_direct_gap_eV": 2.43}, "ground_state": {"method": "r²SCAN+rVV10", "program": "dft", "energy_above_hull_meV_per_atom": 212, "band_gap_eV": 1.23, "magnetic_order": "antiferromagnetic"}, "run_times": {"this_property": ["HSE06 single point with band energies (18 atoms, 3×3×3 k-mesh, bands at 7 k-points, spin-polarised): 53 s on 16 vCPUs (AMD EPYC)."]}}